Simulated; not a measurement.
{"material": "amorphous SiO₂/largely crystalline HfO₂ with an oxide layer of 75% W and 25% Y", "family": "dipole layers between amorphous silica and largely crystalline hafnia", "design": {"dopant": "Y", "codopant": "W", "share": 75}, "added_cations_1e14_per_cm2": {"W": 5.44, "Y": 1.81}, "method": "Learned potentials made this structure. NEP89 quenched the two films, and PET-MAD relaxed them, and then, with every mass set to 25 u, melted the middle of the stack at 5000 K, held it at 3200 K for 4.5 ps, cooled it to 1400 K in 9 ps and then to 100 K, and relaxed it. r²SCAN at 500 eV (PAW, Γ point, dipole correction) then relaxed it for up to 12 steps, towards 0.12 eV/Å. Atoms tagged 0 stayed where the potentials put them, and those tagged 2 moved as one body. The undoped stacks' and crystalline oxides' values were calculated beforehand in the DFT code, with the same PAW files. A threshold shift is the vacuum step of a blank, which is the same stack with a layer of HfO₂, less this stack's.", "check_against_measurements": "This method missed its check: for six elements, differences between mean shifts were 0.32 V off, where 0.25 was allowed and predicting no change gives 0.44. That supports a large change's direction, and not its size. The other quantities are unchecked. No measured shift was compared for W. Measured with Y alone, in other stacks: −0.14 V for 0.1 nm of its oxide, and −0.22 V for 0.7 nm (Zheng et al., IEEE Transactions on Electron Devices, 2022).", "limits": "There is no silicon channel, gate metal or fixed charge, and the layer was put at the interface by hand. The potentials have no explicit long-range electrostatics. PET-MAD's energies favour large dipoles more than r²SCAN's do, so it probably exaggerates differences between layers. The slab's free faces can set its gap. The melt's height is fixed by an assumed volume for each oxide, which the added thickness mostly repeats.", "note": "This is one small glass. Its step scatters from glass to glass by 0.6 to 1.2 V, depending on the layer, so only the mean of many is a prediction. A state's shares are as the DFT code divides it among the atoms, and another division would give other shares.", "zero_of_the_shifts": "The blank only adds HfO₂ to HfO₂, which should shift nothing, yet its vacuum step lies 0.26 ± 0.05 V from that of the stack with no layer, for an unknown cause. So the zero of these shifts is unsure by about that much, and those from the blank were mostly more negative than the measured ones. This layer's mean shift is negative from the blank and positive from the stack with no layer, so the calculation doesn't show which way it moves a threshold.", "threshold_shift_of_all_cells_V": {"mean": -0.235, "standard_error": 0.076, "cells": 127, "mean_from_the_stack_with_no_layer": 0.027}, "r2SCAN": {"vacuum_step_hafnia_less_silica_eV": -0.281, "slab_gap_eV": 2.795, "highest_filled_state_shares": {"O": 0.95, "Si": 0.0, "Hf": 0.05, "W": 0.0, "Y": 0.0}, "lowest_empty_state_shares": {"O": 0.37, "Si": 0.0, "Hf": 0.02, "W": 0.59, "Y": 0.01}, "threshold_shift_V": -0.726, "largest_force_left_eV_per_angstrom": 0.1, "dopants": {"W": {"effective_coordination_number": 4.08, "oxygen_bond_angstrom": 1.798, "share_of_its_oxygens_on_Si": 0.17, "share_of_its_oxygens_on_Hf": 0.25}, "Y": {"effective_coordination_number": 4.93, "oxygen_bond_angstrom": 2.244, "share_of_its_oxygens_on_Si": 0.0, "share_of_its_oxygens_on_Hf": 0.27}}, "Si_O_Si_bridges": 46, "oxygens_on_one_Si": 4, "O_O_bonds": 0}, "structure_from_the_learned_potentials": {"cell_angstrom": [10.5, 10.5, 30.0], "elements": "O Si O Si O O O O O O Si O Si O O O O Si O Si O O O Si O O Si O O O O Si Si Si O O Si O Si O O O O O O O Si Si Si O Si O Si Si O Si O O O O Si O Si Si O O O O O O Si O O Hf O O Hf Hf Hf Hf O Hf O O Hf O Hf Hf Hf Hf O Hf O O O Hf O O Hf Hf O O O O O O O O O O O Hf Hf O O O O O Hf O Hf Hf O Hf Hf O O O Hf O O O O O O O Hf O O O O O O O W O O W O O O O Y O W O W Y O O W O O O O O W O O O O O O", "tags": "01110011101001001010010001100110000011100011000111010000011110111111101121121222211212222111122112211222212212121121222121121112222112111112121111111111111111111111111111111", "positions_angstrom": [[3.092, 1.121, 7.385], [9.838, 8.828, 11.137], [5.437, 5.877, 9.445], [5.946, 9.506, 10.577], [2.183, 6.984, 5.594], [3.866, 6.94, 7.634], [1.69, 2.218, 9.394], [9.739, 8.179, 9.651], [2.718, 0.837, 11.367], [9.058, 6.115, 8.303], [3.07, 10.03, 10.416], [5.565, 9.463, 7.227], [1.804, 0.98, 8.35], [0.48, 5.981, 10.234], [3.583, 2.873, 5.571], [0.832, 9.074, 6.232], [8.586, 1.697, 10.148], [8.568, 6.41, 6.793], [2.058, 10.1, 9.17], [7.041, 9.083, 7.788], [3.903, 4.361, 7.868], [10.306, 10.353, 10.901], [1.005, 6.893, 7.906], [4.42, 4.039, 6.354], [9.868, 6.897, 5.903], [5.476, 8.257, 11.519], [7.732, 10.127, 12.76], [9.535, 0.22, 5.224], [8.294, 2.97, 7.854], [0.33, 2.227, 11.638], [4.618, 10.202, 9.958], [8.001, 0.454, 5.757], [0.483, 0.132, 5.959], [3.167, 1.306, 5.78], [6.786, 10.088, 5.019], [8.024, 4.979, 6.17], [3.123, 4.913, 11.422], [7.262, 5.518, 11.545], [8.709, 4.779, 11.758], [7.524, 7.674, 7.035], [7.779, 2.079, 5.578], [0.487, 0.898, 7.406], [6.946, 9.03, 9.399], [9.852, 5.675, 12.457], [7.997, 10.326, 7.286], [5.934, 3.531, 6.56], [3.774, 6.914, 5.99], [8.112, 3.106, 9.487], [1.813, 2.15, 11.008], [0.43, 7.962, 11.96], [7.532, 3.424, 6.502], [4.726, 4.818, 11.674], [3.947, 5.738, 8.741], [5.308, 9.598, 5.63], [4.627, 8.132, 5.278], [0.841, 7.464, 6.382], [4.285, 0.281, 5.212], [6.589, 3.564, 9.943], [6.602, 0.035, 11.644], [8.5, 8.854, 12.06], [9.58, 1.237, 11.345], [4.343, 5.45, 5.526], [10.332, 6.796, 9.026], [6.017, 4.95, 10.653], [9.065, 4.169, 10.289], [2.101, 5.832, 12.313], [2.672, 3.359, 11.669], [2.916, 5.515, 9.935], [8.763, 0.901, 12.706], [1.712, 0.873, 5.148], [0.649, 6.378, 11.792], [7.31, 4.459, 15.273], [3.654, 3.07, 22.974], [6.428, 8.252, 19.801], [4.872, 4.645, 17.437], [8.855, 8.316, 24.929], [1.116, 8.248, 19.656], [10.152, 3.065, 24.557], [2.24, 8.318, 23.456], [4.904, 3.066, 24.558], [6.375, 10.066, 23.166], [6.619, 1.486, 19.531], [10.239, 8.309, 21.145], [8.904, 6.564, 22.971], [8.988, 10.02, 20.89], [8.854, 1.318, 24.928], [10.152, 6.565, 24.556], [10.153, 10.064, 24.558], [7.489, 1.315, 23.453], [1.248, 4.786, 19.521], [2.463, 8.296, 21.312], [3.96, 2.997, 20.84], [4.842, 9.435, 19.087], [8.904, 10.064, 22.971], [3.606, 8.318, 24.932], [6.429, 4.864, 19.628], [10.27, 1.184, 20.82], [3.605, 4.822, 24.933], [2.239, 4.818, 23.457], [3.871, 6.602, 20.832], [7.736, 6.592, 19.387], [0.796, 4.816, 24.979], [3.605, 1.319, 24.931], [8.855, 4.817, 24.93], [1.127, 6.567, 23.168], [5.025, 1.135, 20.828], [8.905, 3.066, 22.97], [6.048, 8.315, 24.977], [10.271, 4.791, 21.106], [6.377, 3.065, 23.168], [6.668, 1.015, 17.558], [4.903, 10.065, 24.558], [1.312, 1.445, 19.534], [7.753, 8.271, 21.374], [6.048, 1.315, 24.98], [8.615, 3.561, 12.835], [1.126, 3.066, 23.17], [1.126, 10.068, 23.169], [7.49, 4.815, 23.453], [7.79, 1.378, 21.299], [2.239, 1.317, 23.457], [9.152, 6.51, 20.852], [2.265, 10.048, 19.35], [7.489, 8.316, 23.454], [3.798, 9.983, 20.807], [2.489, 4.909, 21.169], [5.365, 3.091, 19.38], [3.654, 10.067, 22.973], [4.903, 6.565, 24.557], [6.375, 6.565, 23.166], [3.655, 6.568, 22.973], [7.829, 3.165, 19.331], [4.502, 7.065, 13.721], [0.797, 8.316, 24.981], [5.258, 1.056, 15.376], [2.516, 1.298, 21.297], [9.186, 3.079, 20.817], [5.016, 4.86, 21.075], [7.714, 4.818, 21.287], [0.797, 1.315, 24.981], [0.531, 0.955, 17.533], [6.048, 4.814, 24.979], [5.048, 8.279, 21.287], [2.678, 6.951, 19.166], [6.609, 0.079, 16.012], [2.033, 1.052, 13.976], [2.918, 8.633, 11.209], [1.923, 9.955, 14.73], [5.253, 6.63, 19.239], [2.964, 9.942, 16.146], [7.212, 9.884, 14.243], [7.921, 1.724, 15.291], [4.035, 2.028, 13.876], [3.447, 3.774, 15.064], [10.256, 9.872, 17.243], [4.363, 9.988, 13.492], [4.058, 8.406, 12.772], [3.734, 8.352, 17.536], [0.102, 6.491, 19.326], [2.234, 8.514, 13.719], [7.5, 3.103, 14.257], [3.449, 6.652, 16.151], [2.614, 2.981, 19.371], [5.754, 9.119, 16.527], [0.107, 3.141, 19.275], [0.226, 9.839, 15.27], [3.434, 4.904, 16.503], [5.976, 2.816, 13.377], [7.456, 10.03, 19.559], [8.547, 9.813, 16.726], [10.0, 9.636, 19.079], [1.952, 4.71, 17.504], [0.964, 8.497, 17.429]]}, "structure_after_r2SCAN": {"cell_angstrom": [10.5, 10.5, 30.0], "elements": "O Si O Si O O O O O O Si O Si O O O O Si O Si O O O Si O O Si O O O O Si Si Si O O Si O Si O O O O O O O Si Si Si O Si O Si Si O Si O O O O Si O Si Si O O O O O O Si O O Hf O O Hf Hf Hf Hf O Hf O O Hf O Hf Hf Hf Hf O Hf O O O Hf O O Hf Hf O O O O O O O O O O O Hf Hf O O O O O Hf O Hf Hf O Hf Hf O O O Hf O O O O O O O Hf O O O O O O O W O O W O O O O Y O W O W Y O O W O O O O O W O O O O O O", "tags": "01110011101001001010010001100110000011100011000111010000011110111111101121121222211212222111122112211222212212121121222121121112222112111112121111111111111111111111111111111", "positions_angstrom": [[3.092, 1.121, 7.385], [9.797, 8.75, 11.174], [5.441, 5.847, 9.433], [5.868, 9.39, 10.576], [2.183, 6.984, 5.594], [3.866, 6.94, 7.634], [1.656, 2.201, 9.403], [9.749, 8.146, 9.668], [2.656, 0.815, 11.412], [9.058, 6.115, 8.303], [3.007, 9.995, 10.453], [5.565, 9.463, 7.227], [1.804, 0.98, 8.35], [0.457, 5.926, 10.237], [3.583, 2.873, 5.571], [0.832, 9.074, 6.232], [8.545, 1.626, 10.155], [8.568, 6.41, 6.793], [2.027, 10.107, 9.179], [7.041, 9.083, 7.788], [3.903, 4.361, 7.868], [10.262, 10.279, 10.97], [1.005, 6.893, 7.906], [4.42, 4.039, 6.354], [9.868, 6.897, 5.903], [5.371, 8.091, 11.433], [7.651, 9.993, 12.785], [9.535, 0.22, 5.224], [8.294, 2.97, 7.854], [0.26, 2.152, 11.661], [4.554, 10.138, 9.986], [8.001, 0.454, 5.757], [0.483, 0.132, 5.959], [3.167, 1.306, 5.78], [6.786, 10.088, 5.019], [8.024, 4.979, 6.17], [3.105, 4.868, 11.401], [7.249, 5.468, 11.534], [8.657, 4.668, 11.806], [7.524, 7.674, 7.035], [7.779, 2.079, 5.578], [0.487, 0.898, 7.406], [6.905, 8.993, 9.391], [9.862, 5.51, 12.475], [7.997, 10.326, 7.286], [5.934, 3.531, 6.56], [3.774, 6.914, 5.99], [8.097, 3.051, 9.497], [1.739, 2.118, 11.019], [0.354, 7.859, 12.012], [7.532, 3.424, 6.502], [4.705, 4.739, 11.635], [3.947, 5.738, 8.741], [5.308, 9.598, 5.63], [4.627, 8.132, 5.278], [0.841, 7.464, 6.382], [4.285, 0.281, 5.212], [6.572, 3.521, 9.921], [6.532, -0.12, 11.66], [8.452, 8.749, 12.075], [9.504, 1.155, 11.385], [4.343, 5.45, 5.526], [10.337, 6.77, 9.034], [6.007, 4.905, 10.638], [9.049, 4.088, 10.326], [2.105, 5.81, 12.299], [2.571, 3.352, 11.638], [2.912, 5.52, 9.929], [8.657, 0.798, 12.728], [1.712, 0.873, 5.148], [0.613, 6.287, 11.808], [6.827, 4.243, 15.159], [3.161, 2.339, 23.056], [5.999, 7.53, 19.904], [4.904, 4.036, 17.603], [8.361, 7.585, 25.01], [0.68, 7.55, 19.698], [9.658, 2.334, 24.638], [1.747, 7.587, 23.538], [4.41, 2.335, 24.64], [5.882, 9.335, 23.248], [6.136, 0.731, 19.633], [9.753, 7.605, 21.149], [8.41, 5.834, 23.053], [8.546, 9.309, 20.976], [8.361, 0.587, 25.01], [9.658, 5.834, 24.638], [9.659, 9.334, 24.639], [6.995, 0.585, 23.535], [0.78, 3.994, 19.607], [1.957, 7.589, 21.398], [3.489, 2.262, 20.929], [4.498, 8.835, 19.173], [8.41, 9.334, 23.053], [3.112, 7.588, 25.014], [5.934, 4.123, 19.645], [9.796, 0.484, 20.97], [3.112, 4.091, 25.014], [1.746, 4.088, 23.539], [3.404, 5.909, 20.904], [7.31, 5.865, 19.46], [0.302, 4.085, 25.061], [3.112, 0.588, 25.013], [8.362, 4.086, 25.011], [0.633, 5.837, 23.25], [4.556, 0.417, 20.978], [8.412, 2.335, 23.052], [5.555, 7.584, 25.058], [9.815, 4.052, 21.169], [5.883, 2.334, 23.25], [6.433, 0.452, 17.632], [4.409, 9.334, 24.64], [0.812, 0.683, 19.647], [7.287, 7.545, 21.461], [5.554, 0.584, 25.061], [8.441, 3.465, 12.868], [0.632, 2.335, 23.251], [0.633, 9.337, 23.25], [6.996, 4.085, 23.535], [7.299, 0.643, 21.376], [1.745, 0.586, 23.539], [8.698, 5.771, 20.926], [1.884, 9.338, 19.385], [6.995, 7.585, 23.535], [3.344, 9.277, 20.911], [2.005, 4.221, 21.216], [4.858, 2.316, 19.452], [3.161, 9.336, 23.055], [4.409, 5.834, 24.639], [5.882, 5.834, 23.248], [3.161, 5.838, 23.054], [7.331, 2.418, 19.431], [4.513, 6.922, 13.716], [0.304, 7.585, 25.062], [5.03, 0.726, 15.443], [2.029, 0.536, 21.383], [8.682, 2.363, 20.91], [4.523, 4.124, 21.106], [7.258, 4.092, 21.365], [0.304, 0.584, 25.062], [0.235, 0.345, 17.535], [5.554, 4.084, 25.06], [4.567, 7.588, 21.358], [2.336, 6.458, 19.201], [6.339, -0.344, 16.028], [1.844, 0.696, 14.117], [2.805, 8.598, 11.214], [1.654, 9.592, 14.833], [4.817, 5.941, 19.372], [2.643, 9.532, 16.278], [7.093, 9.683, 14.241], [7.658, 1.581, 15.316], [3.878, 1.648, 13.91], [3.353, 3.34, 15.231], [9.921, 9.28, 17.278], [4.362, 9.811, 13.392], [3.99, 8.227, 12.75], [3.3, 7.886, 17.657], [-0.269, 5.759, 19.402], [2.214, 8.275, 13.763], [7.238, 2.887, 14.212], [3.412, 6.096, 16.343], [2.102, 2.213, 19.495], [5.419, 8.729, 16.421], [-0.39, 2.389, 19.342], [-0.053, 9.336, 15.283], [3.413, 4.361, 16.723], [5.782, 2.428, 13.275], [7.066, 9.291, 19.612], [8.236, 9.29, 16.695], [9.666, 9.101, 19.127], [1.958, 4.106, 17.734], [0.564, 7.853, 17.432]]}, "run_times": ["melt and quench of 2 cells with the learned potential PET-MAD, 64 runs (173 atoms): 2,105 to 6,368 s each on 4 vCPUs (AMD EPYC, Intel Xeon).", "r²SCAN relaxation, 128 runs (173 atoms): 142 to 796 s each on 16 vCPUs (AMD EPYC, Intel Xeon).", "HSE06 single point, 4 runs (173 atoms): 520 to 941 s each on 16 vCPUs (AMD EPYC, Intel Xeon)."]}